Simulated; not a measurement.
{"formula": "Na5Cd3F12", "space_group": "P-62m", "property": "a calculation that gave no result", "of": {"calculation": "magnetocrystalline anisotropy", "settings": {"functional": "r2SCAN", "self-consistent": false}}, "method": {"name": "magnetocrystalline anisotropy, for the crystal as relaxed in r²SCAN", "program": "dft"}, "notes": ["The remaining notes are on the crystal's structure and ground state.", "r²SCAN can give a metal moments that are too large, or that the real one lacks, and can choose the wrong order."], "caution": "The crystal's structure or ground state is in some doubt; see the notes after the results.", "structure": {"cell": {"a": 9.497, "c": 3.46}, "sites": [["Na", "2c", "1/3", "2/3", 0], ["Na", "3f", 0.2841, 0, 0], ["Cd", "3g", 0.6597, 0, 0.5], ["F", "3f", 0.5185, 0, 0], ["F", "3f", 0.8108, 0, 0], ["F", "6k", 0.1947, 0.4535, 0.5]], "relaxed_in": "r²SCAN", "starting_structure": "a calculated one from the Alexandria database"}, "ground_state": {"method": "r²SCAN", "program": "dft", "energy_above_hull_meV_per_atom": 43, "magnetic_order": "ferromagnetic", "kind_of_order_is_decided_in_this_method": false}, "notes_on_the_results": {"notes": ["The anisotropy is not settled, since in r²SCAN the moments shrink to 0.09 μB or less, from 0.09 in the ground state.", "The remaining notes are on the crystal's structure and ground state.", "The crystal's carriers and moments are those of holes in its anions' p bands. A functional without exact exchange spreads such holes too far, and so can a hybrid on the same symmetric structure. A real crystal would probably trap them, on single anions or in bonds between two, and not be a magnetic metal."]}, "run_times": {"this_calculation": ["r²SCAN single point with force-theorem magnetic anisotropy (20 atoms, 176 k-points, spin-polarised): 2.1 min on 16 vCPUs (Intel Xeon)."]}}